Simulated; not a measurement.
{"formula": "ZrV6Sn6", "space_group": "P6/mmm", "property": "Mössbauer parameters", "of": {"nucleus": "119Sn"}, "method": {"name": "r²SCAN", "program": "dft", "known_error": "In our tests its isomer shifts missed 27 measured ones by 0.12 mm/s on average, and its splittings were typically a quarter off, and too large for tin(II)."}, "notes": ["The parameters are for atoms at rest. Velocities are for the γ ray of 23.87 keV. The splitting has the sign of eQVzz, for the excited level's tabulated quadrupole moment Q of −132 mb (Stone, IAEA, INDC(NDS)-0833, 2021). A site's number counts its element's sites in the structure's order.", "The hyperfine field rests on the calculated magnetic order, leaves out its orbital and dipolar parts, and isn't given as a value. At Sb in Pd₂MnSb it was 15% too large (Phys. Rev. C 13, OSTI 7362589).", "The isomer shift is against CaSnO₃ or SnO₂, from the density at the nucleus by a straight line that is fitted to the measured shifts of 27 sites. How well it ranks similar crystals hasn't been tested.", "Spin–orbit coupling is left out, which can move the gradients at and beside Sn. In our tests it moved some heavy elements' by next to nothing, and Bi's in Bi₂Se₃ by over half.", "The gradients are those of the magnetic state, whose order, uneven filling of the orbitals or slight distortion can give a site a gradient or an asymmetry that the structure's symmetry forbids."], "caution": "The crystal's structure or ground state is in some doubt; see the notes after the results.", "values": {"sites": {"Sn1": {"isomer_shift_mm_per_s": 1.66, "quadrupole_splitting_mm_per_s": 1.6, "Vzz_1e21_V_per_m2": -19.3, "asymmetry": 0.02, "Vzz_axis": "along c", "contact_hyperfine_field_T": null}, "Sn2": {"isomer_shift_mm_per_s": 1.91, "quadrupole_splitting_mm_per_s": 2.0, "Vzz_1e21_V_per_m2": -24.2, "asymmetry": 0.01, "Vzz_axis": "along c", "contact_hyperfine_field_T": null}, "Sn3": {"isomer_shift_mm_per_s": 1.74, "quadrupole_splitting_mm_per_s": -0.89, "Vzz_1e21_V_per_m2": 10.7, "asymmetry": 0.1, "Vzz_axis": "along c (along its bonds to Sn and Zr)", "contact_hyperfine_field_T": null}}, "mean_isomer_shift_mm_per_s": 1.77}, "structure": {"cell": {"a": 5.461, "c": 9.196}, "sites": [["Zr", "1a", 0, 0, 0], ["V", "6i", 0.5, 0, 0.2469], ["Sn", "2c", "1/3", "2/3", 0], ["Sn", "2d", "1/3", "2/3", 0.5], ["Sn", "2e", 0, 0, 0.3279]], "relaxed_in": "r²SCAN", "starting_structure": "a guess, made by putting other elements into another crystal's structure, and relaxing or resizing it with learned potentials"}, "ground_state": {"method": "r²SCAN", "program": "dft", "energy_above_hull_meV_per_atom": 0, "magnetic_order": "ferrimagnetic"}, "notes_on_the_results": {"notes": ["At Sn1 the calculation gives a contact hyperfine field of −4.6 T, counted as positive along the crystal's net spin moment.", "At Sn2 the calculation gives a contact hyperfine field of −5.1 T, counted as positive along the crystal's net spin moment.", "At Sn3 the calculation gives a contact hyperfine field of −7.0 T, counted as positive along the crystal's net spin moment.", "By Löwdin's projections, Sn1's valence shell holds 1.35 s and 3.13 p electrons, of which the p orbital along the axis of Vzz holds 1.17 electrons, and the two across it 0.98 each on average; Sn2's valence shell holds 1.44 s and 2.84 p electrons, of which the p orbital along the axis of Vzz holds 1.14 electrons, and the two across it 0.85 each on average; Sn3's valence shell holds 1.42 s and 3.04 p electrons, of which the p orbital along the axis of Vzz holds 0.94 electrons, and the two across it 1.05 each on average. These counts move charge from anions to cations, so they compare only between sites with like neighbours, and to about 0.03 electron. In our tests such counts followed large changes of a gradient, but not always those of about 10%. In a few test crystals an s electron was worth about +3.6 mm/s of shift, and a p electron −0.4.", "The remaining notes are on the crystal's structure and ground state.", "Only some starts reach its moments, and DFT often gives such a metal moments that the real one lacks, so this one's may not be real.", "In its magnetic order, a distortion strains the crystal by up to 0.3%, which is averaged out in the structure that is given."]}, "run_times": {"this_property": ["r²SCAN single point with electric field gradients, 2 runs (13 atoms, spin-polarised): 40 s (360 k-points) and 73 s (864 k-points) on 16 vCPUs (AMD EPYC).", "r²SCAN single point (13 atoms, 600 k-points, spin-polarised): 92 s on 16 vCPUs (AMD EPYC).", "Together these used 55 vCPU-minutes."]}}